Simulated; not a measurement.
{"formula": "V2WMoC3", "space_group": "Cm", "property": "relaxed structure and formation energy", "method": {"name": "r²SCAN", "program": "dft", "known_error": "On alloys and other crystals with few anions or none in our tests, it missed measured formation enthalpies by 0.05 eV per atom and volumes by 1.5% on average. Its competing phases and elements may have used any of our builds. Put on one zero, their energies agreed within 0.13 meV per atom in nine of ten, but about one magnetic run in fifty ended in another state."}, "notes": ["A learned potential took the relaxation's first steps, and DFT finished it. No distortion of lower symmetry was looked for, except any that an order of spins or orbitals brings, so the crystal may be unstable against one.", "The values with spin–orbit coupling rest on a further run, with no atom moved. All the others leave it out.", "The hull is built from a list of measured and predicted phases of these elements, in the same method. Most of those were relaxed by a learned potential and then loosely by DFT, which in a few left the potential's cell as it was.", "In our tests the cohesive energies of 22 transition metals missed by 0.4 eV per atom on average, and a compound carries its elements' errors in proportion.", "The states at the Fermi level are averaged over about 0.1 eV.", "A label such as V1 counts that element's sites, in the structure's order.", "Our list of phases has no other structure of this formula, so none was compared."], "structure": {"cell": {"a": 9.765, "b": 2.971, "c": 5.154, "beta": 99.07}, "sites": [["V", "2a", 0, 0, 0], ["V", "2a", 0.256, 0, 0.7714], ["W", "2a", 0.5015, 0, 0.5131], ["Mo", "2a", 0.7526, 0, 0.2531], ["C", "2a", 0.3764, 0, 0.1269], ["C", "2a", 0.6272, 0, 0.8828], ["C", "2a", 0.8791, 0, 0.6428]], "relaxed_in": "r²SCAN", "before_relaxation": {"source": "a calculated one from the Open Quantum Materials Database", "space_group": "Cm", "cell": {"a": 9.783, "b": 2.986, "c": 5.181, "beta": 99.12}, "sites": [["V", "2a", 0, 0, 0], ["V", "2a", 0.2557, 0, 0.7743], ["W", "2a", 0.5003, 0, 0.5154], ["Mo", "2a", 0.7539, 0, 0.2538], ["C", "2a", 0.3777, 0, 0.1285], ["C", "2a", 0.6271, 0, 0.8845], ["C", "2a", 0.8777, 0, 0.6439]]}}, "values": {"formation_energy_eV_per_atom": -0.322, "energy_above_hull_meV_per_atom": 95, "cohesive_energy_eV_per_atom": 6.86, "band_gap_eV": 0.0, "states_at_fermi_level_per_eV_per_atom": 0.5, "unenhanced_sommerfeld_coefficient_mJ_per_K2_per_mol_of_atoms": 1.18, "density_g_per_cm3": 9.39, "volume_Å3_per_atom": 10.55, "magnetic_order": "none", "formation_energy_with_spin_orbit_eV_per_atom": -0.315, "band_gap_with_spin_orbit_eV": 0.0, "states_at_fermi_level_with_spin_orbit_per_eV_per_atom": 0.51, "dimensions_of_bonding": 3, "is_polar": true, "nearest_neighbours_Å": {"V–C": 2.02, "Mo–C": 2.08, "W–C": 2.08}, "neighbours": {"V1": "5 C (1 at 2.02, 2 at 2.08 and 2 at 2.09 Å), 5 V (2 at 2.90, 1 at 2.93 and 2 at 2.97 Å), 4 W (2 at 2.92 and 2 at 3.03 Å) and 3 Mo (1 at 2.92 and 2 at 3.00 Å)", "V2": "5 C (1 at 2.02 and 4 at 2.08 Å), 5 V (2 at 2.90, 1 at 2.93 and 2 at 2.97 Å), 4 Mo (2 at 2.90 and 2 at 3.05 Å) and 3 W (1 at 2.92 and 2 at 3.02 Å)", "W": "4 C (2 at 2.08, 1 at 2.10 and 1 at 2.16 Å), 7 V (3 at 2.92, 2 at 3.02 and 2 at 3.03 Å), 2 W at 2.97 Å and 3 Mo (1 at 2.97 and 2 at 2.98 Å)", "Mo": "4 C (2 at 2.08, 1 at 2.10 and 1 at 2.19 Å), 7 V at 2.90 to 3.05 Å, 2 Mo at 2.97 Å and 3 W (1 at 2.97 and 2 at 2.98 Å)", "C1": "3 V (1 at 2.02 and 2 at 2.08 Å), 2 Mo at 2.08 Å and 1 W at 2.16 Å", "C2": "4 V (2 at 2.08 and 2 at 2.09 Å), 1 W at 2.10 Å and 1 Mo at 2.10 Å", "C3": "3 V (1 at 2.02 and 2 at 2.08 Å), 2 W at 2.08 Å and 1 Mo at 2.19 Å"}, "lowest_mixture_of_other_formulas": [{"formula": "V6C5", "space_group": "P3_112", "share_of_atoms": 0.524, "formation_energy_eV_per_atom": -0.662, "structure_is_from": "the Materials Project"}, {"formula": "WC", "space_group": "P-6m2", "share_of_atoms": 0.241, "formation_energy_eV_per_atom": -0.177, "structure_is_from": "the Materials Project"}, {"formula": "Mo2C", "space_group": "Pbcn", "share_of_atoms": 0.209, "formation_energy_eV_per_atom": -0.132, "structure_is_from": "the Materials Project"}, {"formula": "W7Mo", "space_group": "R-3m", "share_of_atoms": 0.025, "formation_energy_eV_per_atom": -0.003, "structure_is_from": "Alexandria"}], "energy_above_that_mixture_meV_per_atom": 95}, "notes_on_the_results": {"notes": ["Through its 5 C, V1 shares edges with 5 V, 2 W and 1 Mo, and corners with 2 V (V–C–V 179°), 2 W and 5 Mo. Through its 5 C, V2 shares edges with 5 V, 1 W and 2 Mo, and corners with 2 V (V–C–V 179°), 5 W and 2 Mo. Through its 4 C, W shares edges with 3 V and 2 Mo, and corners with 7 V, 2 W (W–C–W 91°) and 1 Mo. Through its 4 C, Mo shares edges with 3 V and 2 W, and corners with 7 V, 1 W and 2 Mo (Mo–C–Mo 91°).", "The formation energy is relative to bcc V, bcc W, bcc Mo and graphite.", "No lower state came from starting with parallel or opposed spins."]}, "run_times": {"relaxation_and_ground_state": ["The learned potential PET-OMat, first guess at the structure, which DFT may not use (7 atoms): 9 s on 4 vCPUs (AMD EPYC).", "r²SCAN single point, 8 runs (7 atoms): from 17 s (432 k-points, light settings) to 34 s (432 k-points, spin-polarised, light settings) on 4 vCPUs (Intel Xeon), summing to 3.3 min.", "r²SCAN single point, 5 runs: from 9 s (14 atoms, 216 k-points, spin-polarised, light settings) to 37 s (14 atoms, 240 k-points, spin-polarised, light settings) on 16 vCPUs, summing to 96 s.", "r²SCAN relaxation (7 atoms, 600 k-points, 7 steps): 15 s on 16 vCPUs (AMD EPYC).", "r²SCAN single point with band energies (7 atoms, 648 k-points, bands at 807 k-points): 12 s on 16 vCPUs (AMD EPYC).", "r²SCAN single point with density of states (7 atoms, 270 k-points, 2,160-point k-mesh for the density of states): 7 s on 16 vCPUs (AMD EPYC).", "r²SCAN+SOC single point with density of states (7 atoms, 270 k-points, 2,160-point k-mesh for the density of states): 53 s on 16 vCPUs (Intel Xeon).", "Together these used 63 vCPU-minutes."]}}